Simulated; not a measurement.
{"formula": "SrBi2Ta2O9", "space_group": "Cmc2_1", "property": "point defect", "of": {"defect": "W on Ta's site"}, "method": {"name": "HSE06 supercell at one k-point, with the atoms relaxed from where r²SCAN left them after a search in PBEsol, and corrected for its size, with r²SCAN's changes of energy in a larger supercell of 252 atoms", "program": "VASP 6.6.1, with our DFT code for the band gap and the permittivities, our DFT code for the search for higher spins, and pydefect 0.10.1 for the correction", "known_error": "Twenty donors' levels were 0.13 eV from measured ones on average, but the eight deeper than 0.1 eV were 0.3 off and the worst 1.2; those tests had no larger supercell and no relaxation in the hybrid."}, "notes": ["Charges from +1 to −1 were calculated, in a supercell of 112 atoms whose images lie 11.1 Å apart. There, at one mean-value k-point, away from Γ, VASP relaxed 18 defect structures with PBEsol, and then, with r²SCAN, the best at each charge that the defect held. A relaxation stops, often at its first step in the second functional, once it is predicted to gain under 4 meV more in the first or 8 meV in the second, and that gain is counted. One that runs out of steps may have up to 50 meV left. The size correction (after Kumagai and Oba) uses a static permittivity of 66 to 86 by axis.", "Where W has a partly filled d or f shell, its levels are less sure, since its starting structures and spins are r²SCAN's, and a hybrid too can misplace such a shell.", "Only the nearest neighbours are listed, so longer bonds may be left out."], "caution": "Some of these results are doubtful; see the notes after them.", "structure": {"cell": {"a": 25.136, "b": 5.553, "c": 5.558}, "sites": [["Sr", "4a", 0, 0.2479, 0], ["Bi", "8b", 0.1999, 0.2819, 0.0865], ["Ta", "8b", 0.0833, 0.2521, 0.4971], ["O", "4a", 0, 0.2068, 0.4828], ["O", "8b", 0.0675, 0.491, 0.7453], ["O", "8b", 0.0836, 0.0132, 0.2252], ["O", "8b", 0.1567, 0.317, 0.4772], ["O", "8b", 0.2502, 0.0203, 0.2954]], "relaxed_in": "r²SCAN", "starting_structure": "a measured one from the Crystallography Open Database"}, "values": {"host_band_gap_eV": 3.77, "stable_charges": [1, 0, -1], "further_charges_may_be_stable": true, "transition_levels": [{"charges": "+1/0", "above_valence_band_eV": 3.11, "below_conduction_band_eV": 0.66}, {"charges": "0/-1", "above_valence_band_eV": 3.72, "below_conduction_band_eV": 0.05}]}, "ground_state": {"method": "r²SCAN", "program": "our DFT code", "energy_above_hull_meV_per_atom": 0, "magnetic_order": "none"}, "notes_on_the_results": {"notes": ["VASP then relaxed the perfect cell and four of the defect's structures in HSE06, on the same lattice. The perfect cell's atoms moved by up to 0.05 Å, which gained 0.14 eV, and the defect's structures were given the same moves beforehand. The valence-band top is the perfect cell's highest level, moved by r²SCAN's step from its k-point to the true top. The gap of 3.77 eV is HSE06's by our DFT code on r²SCAN's structure, plus the 0.02 eV by which relaxing widened it at the cell's k-point. These values leave out spin–orbit coupling, which narrows the ground state's gap by 0.02 eV.", "With r²SCAN, VASP also relaxed the states that are stable or nearly so in a larger supercell, of 252 atoms whose images lie 15.1 Å apart, and corrected them likewise. That changed their energies by −0.01 eV at +1, +0.05 eV at 0 and 0.00 eV at −1. HSE06 wasn't run in that cell, and its energies at those charges are given the same changes.", "As the Fermi level rises through the gap, the defect's charge goes from +1 to 0, then −1. (+1/0) lies 3.11 eV above the valence-band top and 0.66 eV below the conduction-band bottom. (0/−1) lies 3.72 eV above the valence-band top and 0.05 eV below the conduction-band bottom.", "At a charge of +1, it has 6 O at 1.80 to 2.01 Å, where Ta had 6 O at 1.87 to 2.09 Å. At a charge of 0, with one unpaired electron and 74% of the atoms' spin on one W, it has 6 O at 1.80 to 2.02 Å, where Ta had 6 O at 1.87 to 2.09 Å. At a charge of −1, it has 6 O at 1.81 to 2.03 Å, where Ta had 6 O at 1.87 to 2.09 Å.", "Where a closed shell's last filled and first empty orbitals lay close in energy and were at least partly localised, our DFT code relaxed it in r²SCAN both without spin and as a triplet, in the first supercell. For the charge of −1, where they lay 0.25 eV apart, the triplet puts an electron into the conduction band, and so isn't counted as a state of the defect; its total energy is 0.09 eV higher than the closed shell's. With the true, wider gap the defect might hold such a triplet, so the spin at −1 is unsure in r²SCAN. Our DFT code then ran HSE06 on both spins, each held at its own structure in r²SCAN. In HSE06 the triplet at −1 puts a carrier into a band. At the closed shell's structure instead, the triplet puts a carrier into a band. The spins' order may differ in the larger supercell, where they weren't compared. No state with opposed spins and no net moment was sought.", "The defect's own relaxation in HSE06 gained 0.01 eV at +1, 0.02 eV at 0 and 0.05 eV at −1. With self-interaction taken out, the study in r²SCAN traps an electron 0.78 eV from the conduction-band bottom, at a charge of 0. Methods can differ by half an eV or more on such a carrier, even on one structure.", "No figures are given for its capture of a hole at a charge of 0, since the runs don't settle how much energy the atoms then give to phonons.", "No starting structure put a second electron into the first one's distortion, so a state with two may lie lower than any here, which would deepen its level or add one.", "The level (0/−1) lies so near the conduction-band bottom that the charge −1 may not be stable. In such a compound of Bi and Ta, HSE06's gap may be too wide as well as too narrow, and the levels' depths err with it.", "The remaining notes are on the crystal's structure and ground state.", "Without spin–orbit coupling, a wide gap in r²SCAN of an oxide of Bi is typically within about 10% of the measured edge of absorption."]}, "run_times": {"this_property": ["Our DFT code, r²SCAN single point (28 atoms, 36 k-points): 13 s on 4 vCPUs (AMD EPYC).", "Our DFT code, HSE06 single point with band energies (28 atoms, 36 k-points, bands at 3 k-points): 3.7 min on 16 vCPUs (AMD EPYC).", "Our DFT code, r²SCAN single point with band energies (28 atoms, 72 k-points, bands at 4 k-points): 10 s on 16 vCPUs (AMD EPYC).", "Our DFT code, r²SCAN DFPT Γ-point phonons, permittivity and Born charges with their ground state (28 atoms, 48 k-points, further k-points of its own for the field's response): 2.9 min on 16 vCPUs (AMD EPYC).", "pydefect, finite-size charge corrections, 35 runs: 2 to 7 s each on 4 vCPUs, summing to 99 s.", "Our DFT code, r²SCAN relaxation of a supercell's atoms, to compare its spins (112 atoms, 1 k-point, 5 steps): 13 min on 4 vCPUs (Intel Xeon).", "Our DFT code, r²SCAN relaxation of a supercell's atoms, to compare its spins (112 atoms, 1 k-point, spin-polarised, 7 steps): 10 min on 16 vCPUs (Intel Xeon).", "Our DFT code, HSE06 single point of a supercell, to compare its spins, 3 runs (112 atoms, 1 k-point): from 20 min to 88 min (spin-polarised) on 4 vCPUs (Intel Xeon), summing to 2.3 h.", "Its runs, timed or not, include those on the perfect crystal, and the semilocal search for the defect's structures."]}}